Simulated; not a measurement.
{"material": "amorphous SiO₂/largely crystalline HfO₂ with an oxide layer of 75% Ge and 25% Po", "family": "dipole layers between amorphous silica and largely crystalline hafnia", "design": {"dopant": "Po", "codopant": "Ge", "share": 75}, "added_cations_1e14_per_cm2": {"Ge": 5.44, "Po": 1.81}, "method": "Learned potentials made this structure. NEP89 quenched the two films, and PET-MAD relaxed them, and then, with every mass set to 25 u, melted the middle of the stack at 5000 K, held it at 3200 K for 4.5 ps, cooled it to 1400 K in 9 ps and then to 100 K, and relaxed it. r²SCAN at 500 eV (PAW, Γ point, dipole correction) then relaxed it for up to 12 steps, towards 0.12 eV/Å. Atoms tagged 0 stayed where the potentials put them, and those tagged 2 moved as one body. The undoped stacks' and crystalline oxides' values were calculated beforehand in the DFT code, with the same PAW files. A threshold shift is the vacuum step of a blank, which is the same stack with a layer of HfO₂, less this stack's.", "check_against_measurements": "This method missed its check: for six elements, differences between mean shifts were 0.32 V off, where 0.25 was allowed and predicting no change gives 0.44. That supports a large change's direction, and not its size. The other quantities are unchecked. No measured shift was compared for Ge. No measured shift was compared for Po.", "limits": "There is no silicon channel, gate metal or fixed charge, and the layer was put at the interface by hand. The potentials have no explicit long-range electrostatics. PET-MAD's energies favour large dipoles more than r²SCAN's do, so it probably exaggerates differences between layers. The slab's free faces can set its gap. The melt's height is fixed by an assumed volume for each oxide, which the added thickness mostly repeats.", "note": "This is one small glass. Its step scatters from glass to glass by 0.6 to 1.2 V, depending on the layer, so only the mean of many is a prediction. A state's shares are as the DFT code divides it among the atoms, and another division would give other shares.", "zero_of_the_shifts": "The blank only adds HfO₂ to HfO₂, which should shift nothing, yet its vacuum step lies 0.26 ± 0.05 V from that of the stack with no layer, for an unknown cause. So the zero of these shifts is unsure by about that much, and those from the blank were mostly more negative than the measured ones.", "threshold_shift_of_all_cells_V": {"mean": -0.609, "standard_error": 0.074, "cells": 126, "mean_from_the_stack_with_no_layer": -0.348}, "r2SCAN": {"vacuum_step_hafnia_less_silica_eV": -0.184, "slab_gap_eV": 2.76, "highest_filled_state_shares": {"O": 0.95, "Si": 0.0, "Hf": 0.05, "Ge": 0.0, "Po": 0.0}, "lowest_empty_state_shares": {"O": 0.48, "Si": 0.04, "Hf": 0.0, "Ge": 0.07, "Po": 0.41}, "threshold_shift_V": -1.46, "largest_force_left_eV_per_angstrom": 0.065, "dopants": {"Ge": {"effective_coordination_number": 4.27, "oxygen_bond_angstrom": 1.777, "share_of_its_oxygens_on_Si": 0.21, "share_of_its_oxygens_on_Hf": 0.58}, "Po": {"effective_coordination_number": 3.59, "oxygen_bond_angstrom": 2.059, "share_of_its_oxygens_on_Si": 0.57, "share_of_its_oxygens_on_Hf": 0.0}}, "Si_O_Si_bridges": 43, "oxygens_on_one_Si": 10, "O_O_bonds": 0}, "structure_from_the_learned_potentials": {"cell_angstrom": [10.5, 10.5, 29.0], "elements": "O Si Si O O Si Si O O Si O O Si O O O O O Si O O O O O O O O O Si O O Si O O O Si Si O O O Si O O O Si O O Si O O Si Si Si O Si O O O O Si O O Si Si Si O Si Si O O O O O O Hf O Hf Hf O O O O Hf Hf O Hf O O O O O O Hf Hf O O Hf Hf O O Hf O O Hf Hf O O O O Hf Hf O O Hf O O Hf O O O O O Hf O O Hf O Hf O Hf O O O O Hf O O O Hf O O O O Hf O Ge O Ge O Po O O O Ge O Po O O O Ge O Ge O O O O O Ge", "tags": "011101000001011010001111010101010000000011110111101000111001010111011001112211222121221112221211221122122221111211211122121212111222221211221121111111111111111111111111", "positions_angstrom": [[0.079, 10.281, 7.556], [6.163, 1.229, 11.017], [6.715, 6.049, 10.74], [0.902, 3.596, 9.728], [1.404, 2.57, 7.352], [7.092, 3.531, 8.974], [5.028, 10.358, 6.92], [2.867, 2.865, 5.242], [10.083, 4.404, 7.575], [9.795, 4.608, 5.964], [2.537, 8.238, 8.324], [8.663, 3.576, 9.353], [1.362, 2.436, 5.73], [7.657, 5.259, 11.815], [4.625, 0.876, 10.759], [9.0, 10.304, 5.396], [8.594, 9.246, 9.112], [5.268, 10.115, 8.499], [1.043, 3.939, 8.152], [8.203, 4.44, 5.613], [9.075, 9.117, 11.713], [5.375, 6.425, 11.544], [4.557, 0.709, 17.488], [0.685, 8.808, 10.042], [4.459, 1.349, 6.616], [1.343, 0.007, 12.015], [0.972, 0.906, 5.34], [4.469, 8.791, 10.651], [0.024, 10.211, 5.918], [2.651, 4.473, 11.497], [4.045, 9.175, 6.387], [5.246, 2.182, 13.706], [6.815, 3.069, 7.396], [0.403, 8.743, 5.397], [2.076, 5.134, 7.757], [9.358, 0.05, 8.608], [3.682, 5.298, 7.979], [0.218, 3.483, 5.203], [10.279, 6.094, 5.514], [7.656, 1.917, 5.277], [4.415, 7.701, 11.852], [10.227, 5.378, 11.804], [7.325, 7.53, 10.417], [3.849, 2.56, 12.943], [0.621, 7.326, 6.137], [3.811, 5.561, 9.564], [6.327, 1.801, 12.522], [4.17, 10.151, 9.814], [6.996, 10.326, 10.882], [2.228, 7.192, 5.926], [1.132, 10.315, 10.402], [4.264, 2.882, 6.088], [7.805, 0.562, 6.142], [8.265, 0.832, 7.687], [0.815, 1.102, 13.125], [6.516, 2.353, 9.921], [6.537, 5.024, 9.457], [6.435, 10.212, 6.138], [4.238, 3.925, 7.345], [2.666, 5.852, 10.694], [4.31, 6.599, 7.225], [1.35, 6.352, 9.892], [3.308, 7.849, 6.935], [2.527, 3.453, 12.693], [1.157, 7.686, 8.998], [10.292, 0.707, 9.854], [7.058, 3.302, 5.825], [7.94, 9.021, 10.558], [2.946, 7.038, 11.761], [5.545, 3.432, 5.208], [0.199, 7.421, 7.722], [2.087, 4.176, 14.051], [9.956, 5.225, 18.194], [8.675, 7.455, 13.654], [4.13, 3.716, 22.271], [0.248, 3.719, 23.745], [5.186, 8.833, 19.635], [9.819, 5.257, 16.12], [5.545, 5.471, 21.788], [3.016, 5.466, 21.983], [2.69, 0.214, 23.793], [5.926, 6.363, 15.055], [6.793, 1.965, 23.371], [0.724, 5.416, 19.678], [8.267, 5.466, 21.983], [6.794, 8.964, 23.371], [1.619, 10.483, 19.709], [9.566, 0.24, 20.131], [7.202, 2.25, 19.05], [7.939, 7.214, 23.795], [5.499, 3.719, 23.743], [5.542, 1.969, 21.786], [3.24, 3.659, 18.287], [1.545, 8.963, 23.373], [5.865, 9.037, 15.811], [9.703, 3.696, 20.224], [1.544, 5.465, 23.374], [4.131, 7.216, 22.272], [2.367, 5.468, 18.121], [1.663, 3.655, 19.718], [1.544, 1.965, 23.371], [0.248, 0.218, 23.744], [5.974, 7.263, 18.43], [9.381, 3.716, 22.271], [9.38, 7.217, 22.271], [0.248, 7.22, 23.747], [0.294, 1.97, 21.788], [1.205, 2.503, 12.272], [2.35, 1.77, 18.377], [2.372, 7.407, 17.454], [5.478, 5.516, 19.602], [3.017, 8.965, 21.983], [3.543, 8.952, 18.311], [6.125, 4.685, 15.988], [7.94, 0.214, 23.794], [7.95, 4.363, 16.718], [8.103, 0.597, 18.517], [4.328, 3.912, 20.023], [2.689, 7.212, 23.796], [3.016, 1.967, 21.982], [8.706, 7.152, 16.71], [8.266, 8.966, 21.983], [0.256, 8.993, 19.57], [2.69, 3.715, 23.797], [9.364, 7.382, 20.082], [9.38, 0.216, 22.27], [4.3, 0.138, 20.092], [8.433, 3.727, 18.672], [1.053, 8.977, 17.468], [4.129, 0.216, 22.27], [5.498, 0.22, 23.744], [0.295, 5.47, 21.789], [8.266, 1.967, 21.981], [5.498, 7.219, 23.747], [7.966, 7.496, 18.587], [0.294, 8.969, 21.787], [1.421, 7.333, 19.471], [10.034, 9.392, 15.106], [6.795, 5.465, 23.373], [5.545, 8.969, 21.788], [7.074, 9.392, 19.225], [9.248, 9.17, 18.017], [7.94, 3.715, 23.796], [0.593, 1.878, 19.663], [3.478, 7.462, 15.825], [4.945, 7.799, 14.99], [9.721, 0.876, 13.272], [8.904, 5.904, 12.917], [5.081, 4.658, 17.685], [8.584, 9.581, 13.665], [0.665, 6.865, 16.191], [0.452, 3.645, 16.165], [4.326, 7.099, 20.228], [1.838, 3.004, 15.364], [3.268, 3.166, 16.301], [9.838, 3.492, 11.023], [9.046, 4.903, 14.303], [7.455, 5.427, 19.325], [7.27, 0.635, 16.672], [10.114, 8.36, 16.526], [1.56, 1.4, 14.549], [3.202, 0.228, 18.673], [2.575, 0.033, 9.648], [4.751, 8.324, 13.304], [9.687, 1.975, 18.211], [5.81, 3.404, 14.573], [5.078, 0.894, 14.666], [5.634, 0.245, 16.205]]}, "structure_after_r2SCAN": {"cell_angstrom": [10.5, 10.5, 29.0], "elements": "O Si Si O O Si Si O O Si O O Si O O O O O Si O O O O O O O O O Si O O Si O O O Si Si O O O Si O O O Si O O Si O O Si Si Si O Si O O O O Si O O Si Si Si O Si Si O O O O O O Hf O Hf Hf O O O O Hf Hf O Hf O O O O O O Hf Hf O O Hf Hf O O Hf O O Hf Hf O O O O Hf Hf O O Hf O O Hf O O O O O Hf O O Hf O Hf O Hf O O O O Hf O O O Hf O O O O Hf O Ge O Ge O Po O O O Ge O Po O O O Ge O Ge O O O O O Ge", "tags": "011101000001011010001111010101010000000011110111101000111001010111011001112211222121221112221211221122122221111211211122121212111222221211221121111111111111111111111111", "positions_angstrom": [[0.079, 10.281, 7.556], [6.191, 1.124, 10.985], [6.703, 5.978, 10.691], [0.889, 3.595, 9.723], [1.404, 2.57, 7.352], [7.108, 3.474, 8.977], [5.028, 10.358, 6.92], [2.867, 2.865, 5.242], [10.083, 4.404, 7.575], [9.795, 4.608, 5.964], [2.537, 8.238, 8.324], [8.672, 3.572, 9.359], [1.362, 2.436, 5.73], [7.582, 5.12, 11.761], [4.637, 0.85, 10.717], [9.0, 10.304, 5.396], [8.612, 9.231, 9.101], [5.268, 10.115, 8.499], [1.043, 3.939, 8.152], [8.203, 4.44, 5.613], [9.095, 9.047, 11.71], [5.371, 6.42, 11.457], [4.482, 0.407, 17.377], [0.683, 8.784, 10.017], [4.459, 1.349, 6.616], [1.37, -0.072, 11.96], [0.972, 0.906, 5.34], [4.408, 8.771, 10.642], [0.024, 10.211, 5.918], [2.606, 4.414, 11.513], [4.045, 9.175, 6.387], [5.209, 1.979, 13.644], [6.815, 3.069, 7.396], [0.403, 8.743, 5.397], [2.076, 5.134, 7.757], [9.358, 0.05, 8.608], [3.682, 5.298, 7.979], [0.218, 3.483, 5.203], [10.279, 6.094, 5.514], [7.656, 1.917, 5.277], [4.387, 7.654, 11.824], [10.127, 5.42, 11.664], [7.401, 7.421, 10.353], [3.838, 2.418, 12.854], [0.621, 7.326, 6.137], [3.794, 5.506, 9.569], [6.346, 1.667, 12.493], [4.154, 10.129, 9.795], [6.974, 10.191, 10.877], [2.228, 7.192, 5.926], [1.135, 10.29, 10.358], [4.264, 2.882, 6.088], [7.805, 0.562, 6.142], [8.265, 0.832, 7.687], [0.809, 0.982, 13.076], [6.608, 2.241, 9.9], [6.495, 4.949, 9.416], [6.435, 10.212, 6.138], [4.238, 3.925, 7.345], [2.641, 5.786, 10.698], [4.31, 6.599, 7.225], [1.346, 6.32, 9.878], [3.308, 7.849, 6.935], [2.52, 3.332, 12.669], [1.164, 7.658, 8.994], [10.29, 0.696, 9.85], [7.058, 3.302, 5.825], [7.974, 8.928, 10.545], [2.929, 6.971, 11.752], [5.545, 3.432, 5.208], [0.199, 7.421, 7.722], [2.114, 4.004, 14.059], [9.894, 4.89, 18.071], [8.3, 7.367, 13.48], [4.015, 3.371, 22.14], [0.133, 3.374, 23.615], [5.102, 8.508, 19.514], [9.786, 4.946, 16.022], [5.43, 5.126, 21.657], [2.901, 5.121, 21.852], [2.575, -0.13, 23.663], [5.874, 6.106, 14.974], [6.679, 1.62, 23.241], [0.648, 5.061, 19.574], [8.152, 5.121, 21.853], [6.68, 8.62, 23.241], [1.523, 10.148, 19.584], [9.46, -0.098, 19.985], [7.111, 1.929, 18.896], [7.824, 6.869, 23.664], [5.384, 3.374, 23.612], [5.428, 1.624, 21.655], [3.176, 3.314, 18.23], [1.43, 8.618, 23.242], [5.807, 8.778, 15.75], [9.61, 3.361, 20.082], [1.429, 5.12, 23.243], [4.016, 6.871, 22.142], [2.299, 5.119, 18.025], [1.584, 3.299, 19.621], [1.429, 1.62, 23.241], [0.134, -0.126, 23.614], [5.893, 6.932, 18.305], [9.267, 3.371, 22.141], [9.266, 6.872, 22.141], [0.133, 6.875, 23.617], [0.179, 1.625, 21.657], [1.161, 2.421, 12.255], [2.242, 1.431, 18.228], [2.306, 7.063, 17.367], [5.404, 5.194, 19.51], [2.902, 8.62, 21.853], [3.458, 8.629, 18.177], [6.056, 4.443, 15.946], [7.825, -0.13, 23.663], [7.908, 4.069, 16.564], [8.022, 0.281, 18.38], [4.255, 3.572, 19.92], [2.574, 6.868, 23.665], [2.901, 1.623, 21.852], [8.657, 6.831, 16.553], [8.151, 8.622, 21.852], [0.158, 8.658, 19.458], [2.575, 3.37, 23.666], [9.239, 7.075, 19.934], [9.265, -0.128, 22.139], [4.196, -0.2, 19.96], [8.349, 3.402, 18.534], [0.989, 8.646, 17.357], [4.015, -0.128, 22.14], [5.383, -0.125, 23.613], [0.18, 5.125, 21.658], [8.152, 1.622, 21.851], [5.383, 6.874, 23.616], [7.875, 7.183, 18.432], [0.18, 8.624, 21.657], [1.317, 6.992, 19.354], [10.045, 9.032, 14.934], [6.68, 5.12, 23.242], [5.43, 8.624, 21.658], [6.987, 9.074, 19.069], [9.164, 8.856, 17.848], [7.825, 3.37, 23.665], [0.493, 1.537, 19.545], [3.422, 7.14, 15.734], [4.893, 7.54, 14.942], [9.727, 0.733, 13.262], [8.805, 5.85, 12.846], [5.01, 4.341, 17.614], [8.564, 9.471, 13.652], [0.62, 6.544, 16.075], [0.411, 3.324, 16.059], [4.226, 6.77, 20.083], [1.856, 2.767, 15.319], [3.296, 2.871, 16.224], [9.84, 3.511, 11.008], [9.125, 4.768, 14.128], [7.375, 5.1, 19.18], [7.225, 0.355, 16.499], [10.066, 8.04, 16.408], [1.609, 1.199, 14.466], [3.106, -0.104, 18.544], [2.569, 0.035, 9.596], [4.72, 8.198, 13.296], [9.604, 1.648, 18.073], [5.772, 3.172, 14.535], [5.028, 0.648, 14.539], [5.564, -0.008, 16.094]]}, "run_times": ["melt and quench of 2 cells with the learned potential PET-MAD, 64 runs (168 atoms): 3,401 to 5,595 s each on 4 vCPUs (AMD EPYC, Intel Xeon).", "r²SCAN relaxation, 128 runs (168 atoms): 415 to 2,333 s each on 16 vCPUs (AMD EPYC, Intel Xeon).", "HSE06 single point, 4 runs (168 atoms): 967 to 1,011 s each on 16 vCPUs (AMD EPYC)."]}